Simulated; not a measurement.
{"formula": "BiMn2O5", "space_group": "Pbam", "property": "the electronic and static permittivities, Born charges and optical vibrations at Γ", "method": {"name": "the dielectric response, starting from the crystal as relaxed in LDA", "program": "our DFT code", "run_in": "LDA", "as_run": ["Our DFT code calculated the response to a field and the vibrations at Γ by perturbation theory in LDA, for the relaxed crystal, in its magnetic order and averaged over that order's domains."], "by_quantity": ["birefringence: LDA, of the electrons alone, at long wavelengths; in size", "refractive index: LDA, of the electrons alone, at long wavelengths"], "in_general": "Perturbation theory gives the electronic permittivity and, except in most magnets, the Born charges. Where it can't take the ground state's functional, another stands in. Harmonic vibrations give the ions' part. Against measurements, r²SCAN's electronic permittivity was typically 5% off (HSE06's 2%), at worst 31% high or 66% low, and the top frequency 3%. Across 120 crystals, r²SCAN's static permittivity was typically 4% off below 20, and 21% above. Our DFT code gives the electrons' response and force constants. A repeat uses VASP. Our own scripts take slopes where runs give only forces or Berry phases, impose symmetry and sum rules, find the modes, and apply Gonze and Lee's formulas."}, "notes": ["Our DFT code calculated the response to a field and the vibrations at Γ by perturbation theory in LDA, for the relaxed crystal, in its magnetic order and averaged over that order's domains."], "caution": "Some of these results are doubtful; see the notes after them.", "structure": {"cell": {"a": 7.313, "b": 8.456, "c": 5.621}, "sites": [["Bi", "4g", 0.1488, 0.3295, 0], ["Mn", "4e", 0, 0, 0.2611], ["Mn", "4h", 0.1011, 0.646, 0.5], ["O", "4f", 0, 0.5, 0.2856], ["O", "4g", 0.1565, 0.0522, 0], ["O", "4h", 0.1533, 0.0696, 0.5], ["O", "8i", 0.1059, 0.7962, 0.2565]], "relaxed_in": "LDA", "starting_structure": "a measured one from the Crystallography Open Database"}, "values": {"electronic_permittivity": 14.12, "static_permittivity": 31.7, "refractive_index": 3.758, "birefringence": 0.373, "lowest_optical_vibration_at_Γ_in_cm⁻¹": 81, "highest_vibration_at_Γ_without_the_longitudinal_shift_in_cm⁻¹": 660, "highest_vibration_at_Γ_with_the_longitudinal_shift_in_cm⁻¹": 660}, "notes_on_the_results": {"notes": ["Electronic permittivity ε∞, with the ions held: 15.45 along a, 14.25 along b and 12.66 along c, with a mean of 14.12. Well below the gap and above the vibrations, the mean gives a refractive index of 3.758, and the birefringence is 0.373. In LDA, whose gaps are usually too narrow, the least direct gap is only 0.45 eV, and spin–orbit coupling is left out, so the index and the figures that follow from it may be far off.", "Born charges in e, as means over directions, with their range over an element's sites: Bi +5.13, Mn +2.85 to +4.78, O −2.90 to −1.62.", "Static permittivity, with the ions free and the cell held: 32.3 along a, 34.9 along b and 27.7 along c, with a mean of 31.7. Of the 17.5 that the ions add to the mean, 2.77 comes from the vibration at 118 cm⁻¹ (kinetic energy 46% Bi, 33% Mn and 20% O), 2.42 from that at 131 cm⁻¹ (65% Bi, 21% Mn and 14% O) and 1.48 from that at 87 cm⁻¹ (75% Bi and 17% Mn). The lowest vibration that adds 0.1 or more is at 81 cm⁻¹ (69% Bi, 15% Mn and 15% O), and adds 0.49. The polar vibrations' mean frequency, weighted by what each adds and taken over inverse squares, is 153 cm⁻¹.", "Optical vibrations at Γ, without the longitudinal shift, run from 81 to 660 cm⁻¹, and number 93. The lowest one's kinetic energy is 93% Bi, and the highest one's 91% O. With the field that a long polar wave brings, the polar vibrations reach 655 cm⁻¹ at most, so the highest frequency is still the 660 of one that isn't polar."], "on_the_method": {"caveats": ["In LDA, whose gaps are usually too narrow, the least direct gap is only 0.45 eV, and spin–orbit coupling is left out, so the index and the figures that follow from it may be far off."]}}, "run_times": {"this_calculation": ["Our DFT code, LDA DFPT Γ-point phonons, permittivity and Born charges with their ground state (64 atoms, 72 k-points, 288-point k-mesh for the field's response in a reduced basis, spin-polarised): 12 h on 32 vCPUs (AMD EPYC)."]}}